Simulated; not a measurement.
{"formula": "PdCu3Al2", "space_group": "C2/m", "property": "electric field gradients and quadrupole couplings", "method": {"name": "r²SCAN", "program": "our DFT code", "known_error": "In our tests on 74 crystals, 83 quadrupole couplings of various elements lay typically 10% from the measured ones, and within 25% four times in five, though small ones can be far off."}, "notes": ["The gradients are for atoms at rest. Vzz is the tensor's principal value of largest size. A coupling is the size of eQVzz/h, for the isotope's tabulated quadrupole moment Q (Stone, IAEA, INDC(NDS)-0833, 2021). A site's number counts its element's sites in the structure's order.", "The gradient at Pd is what is left of large parts that cancel. In our repeats of gradients over 0.3 × 10²¹ V/m² that passed our other checks, our DFT code's and VASP's sizes differed by over a quarter at 3 of 36 sites of Pd and 12 of 55 of Pt."], "caution": "Some of these results are doubtful; see the notes after them.", "structure": {"cell": {"a": 11.666, "b": 3.737, "c": 8.074, "beta": 117.5}, "sites": [["Pd", "4i", 0.133, 0, 0.1134], ["Cu", "4i", 0.044, 0, 0.3819], ["Cu", "4i", 0.2857, 0, 0.6102], ["Cu", "4i", 0.3815, 0, 0.3842], ["Al", "4i", 0.2031, 0, 0.8497], ["Al", "4i", 0.4774, 0, 0.1505]], "relaxed_in": "r²SCAN", "starting_structure": "a calculated one from the Alexandria database"}, "values": {"sites": {"Pd": {"Vzz_1e21_V_per_m2": -3.65, "asymmetry": 0.89, "isotope": "105Pd", "quadrupole_coupling_size_MHz": 58.2, "highest_NQR_line_MHz": 15.7}, "Cu1": {"Vzz_1e21_V_per_m2": -2.26, "asymmetry": 0.92, "Vzz_axis": "at 81° to its shortest bond (to Al)", "isotope": "63Cu", "quadrupole_coupling_size_MHz": 12.0, "highest_NQR_line_MHz": 6.81}, "Cu2": {"Vzz_1e21_V_per_m2": -1.63, "asymmetry": 0.14, "Vzz_axis": "along b", "isotope": "63Cu", "quadrupole_coupling_size_MHz": 8.68, "highest_NQR_line_MHz": 4.35}, "Cu3": {"Vzz_1e21_V_per_m2": -2.0, "asymmetry": 0.64, "Vzz_axis": "at 75° to its shortest bond (to Al)", "isotope": "63Cu", "quadrupole_coupling_size_MHz": 10.6, "highest_NQR_line_MHz": 5.67}, "Al1": {"Vzz_1e21_V_per_m2": -0.86, "asymmetry": 0.91, "isotope": "27Al", "quadrupole_coupling_size_MHz": 3.03, "highest_NQR_line_MHz": 0.814}, "Al2": {"Vzz_1e21_V_per_m2": 0.87, "asymmetry": 0.01, "isotope": "27Al", "quadrupole_coupling_size_MHz": 3.1, "highest_NQR_line_MHz": 0.929}}}, "ground_state": {"method": "r²SCAN", "program": "our DFT code", "energy_above_hull_meV_per_atom": 108, "magnetic_order": "none"}, "notes_on_the_results": {"notes": ["By Löwdin's projections, Cu1's d orbitals hold 9.76 electrons, and dxy + dx²−y² − (dxz + dyz)/2 − dz² is −0.02, with z along the axis of Vzz; Cu2's d orbitals hold 9.77 electrons, and dxy + dx²−y² − (dxz + dyz)/2 − dz² is −0.02, with z along the axis of Vzz; Cu3's d orbitals hold 9.75 electrons, and dxy + dx²−y² − (dxz + dyz)/2 − dz² is −0.02, with z along the axis of Vzz. These counts move charge from anions to cations, so they compare only between sites with like neighbours, and to about 0.03 electron. A positive imbalance makes Vzz more positive, but uneven p orbitals, which aren't counted, often outweigh it.", "At Pd, Al1 and Al2, a coarser mesh of k-points may change the gradient by up to a quarter, or by 0.04 × 10²¹ V/m² where it is small.", "Where the asymmetry is near 1, Vzz's sign and axis say little."]}, "run_times": {"this_property": ["Our DFT code, r²SCAN single point with electric field gradients, 2 runs (12 atoms): 19 s (648 k-points) and 33 s (1,152 k-points) on 16 vCPUs (Intel Xeon).", "Our DFT code, r²SCAN single point (12 atoms, 675 k-points): 13 s on 16 vCPUs (AMD EPYC).", "Together these used 17 vCPU-minutes."]}}